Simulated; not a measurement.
{"formula": "CaPtBi", "space_group": "F-43m", "property": "relaxed structure and formation energy", "method": {"name": "r²SCAN+rVV10", "program": "dft"}, "notes": ["A learned potential took the relaxation's first steps, and DFT finished it. No distortion of lower symmetry was looked for, except any that an order of spins or orbitals brings, so the crystal may be unstable against one.", "The values with spin–orbit coupling rest on a further run, with no atom moved. All the others leave it out. In our tests on four compounds of Pb, formation energies lay 0.12 eV per atom below measured enthalpies on average without the coupling, and 0.03 below with it.", "The hull is built from a list of measured and predicted phases of these elements, in the same method. Most of those were relaxed by a learned potential and then loosely by DFT, which in a few left the potential's cell as it was.", "In our tests the cohesive energies of 22 transition metals missed by 0.4 eV per atom on average, and a compound carries its elements' errors in proportion.", "Without spin–orbit coupling, which lowers free atoms of Tl, Pb, Bi and Po, the cohesive energy is too high.", "The states at the Fermi level are averaged over about 0.1 eV.", "The formation energy is relative to fcc Ca, fcc Pt and rhombohedral Bi."], "values": {"formation_energy_eV_per_atom": -0.815, "energy_above_hull_meV_per_atom": 47, "cohesive_energy_eV_per_atom": 4.44, "band_gap_eV": 0.0, "states_at_fermi_level_per_eV_per_atom": 0.63, "unenhanced_sommerfeld_coefficient_mJ_per_K2_per_mol_of_atoms": 1.49, "density_g_per_cm3": 9.73, "volume_Å3_per_atom": 25.28, "magnetic_order": "none", "formation_energy_with_spin_orbit_eV_per_atom": -0.752, "band_gap_with_spin_orbit_eV": 0.0, "states_at_fermi_level_with_spin_orbit_per_eV_per_atom": 0.59, "dimensions_of_bonding": 3, "is_polar": false, "nearest_neighbours_Å": {"Ca–Pt": 2.91, "Pt–Bi": 2.91}, "neighbours": {"Ca": "4 Pt at 2.91 Å and 6 Bi at 3.36 Å", "Pt": "4 Bi at 2.91 Å and 4 Ca at 2.91 Å", "Bi": "4 Pt at 2.91 Å and 6 Ca at 3.36 Å"}, "lowest_mixture_of_other_formulas": [{"formula": "Ca11Bi10", "space_group": "I4/mmm", "share_of_atoms": 0.389, "formation_energy_eV_per_atom": -0.98, "structure_is_from": "the Materials Project"}, {"formula": "CaPt2", "space_group": "Fd-3m", "share_of_atoms": 0.389, "formation_energy_eV_per_atom": -0.994, "structure_is_from": "the Materials Project"}, {"formula": "PtBi2", "space_group": "Pbca", "share_of_atoms": 0.222, "formation_energy_eV_per_atom": -0.274, "structure_is_from": "the Materials Project"}], "energy_above_that_mixture_meV_per_atom": 14}, "structure": {"cell": {"a": 6.719}, "sites": [["Ca", "4a", 0, 0, 0], ["Pt", "4c", 0.25, 0.25, 0.25], ["Bi", "4b", 0.5, 0.5, 0.5]], "relaxed_in": "r²SCAN+rVV10", "before_relaxation": {"source": "a calculated one, made by putting other elements into a structure from the Materials Project or the Crystallography Open Database and relaxing it with the learned potential PET-OMat", "space_group": "F-43m", "cell": {"a": 6.797}, "sites": [["Ca", "4a", 0, 0, 0], ["Pt", "4c", 0.25, 0.25, 0.25], ["Bi", "4b", 0.5, 0.5, 0.5]]}}, "notes_on_the_results": {"notes": ["The crystal lies 47 meV per atom above another structure of this formula, one built by analogy with a form of CaPdBi, in space group Pnma. That structure has a formation energy of −0.861 eV per atom and 23.6 Å³ per atom, and is listed with 12 atoms in its primitive cell. On its own mesh of k-points, that structure's gap is zero in r²SCAN+rVV10.", "No lower state came from starting with parallel or opposed spins."], "on_the_method": {"known_error": "On compounds with a large volume per atom in our tests, it missed measured formation enthalpies by 0.06 eV per atom and volumes by 1.7% on average. Its competing phases and elements may have used any of our builds. Put on one zero, their energies agreed within 0.13 meV per atom in nine of ten, but about one magnetic run in fifty ended in another state."}}, "run_times": {"relaxation_and_ground_state": ["r²SCAN+rVV10 single point, 8 runs: from 4 s (3 atoms, 432 k-points, light settings) to 19 s (6 atoms, 256 k-points, spin-polarised, light settings) on 4 vCPUs (Intel Xeon), summing to 73 s.", "r²SCAN+rVV10 relaxation, 2 runs (3 atoms): 9 s (8×8×8 k-mesh, 4 steps) and 20 s (14×14×14 k-mesh, 3 steps) on 4 vCPUs (Intel Xeon).", "r²SCAN+rVV10 single point with band energies (3 atoms, 8×8×8 k-mesh, bands at 108 k-points): 20 s on 4 vCPUs (Intel Xeon).", "r²SCAN+rVV10 single point with density of states (3 atoms, 12×12×12 k-mesh): 15 s on 4 vCPUs (Intel Xeon).", "r²SCAN+rVV10+SOC single point with density of states (3 atoms, 12×12×12 k-mesh): 11 s on 16 vCPUs (AMD EPYC).", "Together these used 12 vCPU-minutes."]}}